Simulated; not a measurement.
{"material": "K(110) on TaN(10−11) (ε-TaN structure)", "family": "metal films on conducting carbides and nitrides", "design": {"metal": "K(110)", "substrate": "epsilon-TaN(10-11)"}, "interface": "K(110) on TaN(10−11) (ε-TaN structure)", "metal_structure": "bcc", "model": "A clean film on a clean face, at 0 K. It is strained to a common cell with at least six of its atoms to a layer, and never to a smaller one or a multiple of that, even where the two lattices match, so it usually meets the face at many different sites. The work of adhesion is the work to part them, or twice the metal's surface energy if that is less. The contact angle follows from it by the Young–Dupré equation.", "method": "r²SCAN+rVV10 with PAW at 450 eV, in the DFT code. The learned potential PET-MAD searched for the face's reconstruction and the film's placing, and DFT relaxed the lowest that it found, with the ceramic's lower half held and the film's outer layers rigid. There is no dipole correction. Each material's crystal and surface energy, and an insulator's band edges, were calculated once beforehand, and aren't among this design's timed runs.", "check_against_measurements": {"summary": "The work of adhesion was compared with published wetting, mostly read at second hand (Samsonov 1980, Xiao 1996, Nicholas 1998, Frage 2002, and others). Nearly all is of liquid drops, whose works were divided by 0.78, the median ratio of the liquids' measured tensions to the calculated surface energies. Only six pairs on these crystals were scored, too few for a verdict. Changes between Ag, Cu, Co and Ni on TiN were 0.89 J/m² off, against 1.68 for predicting none. The one change of substrate was 2.7 J/m² off, against a single doubtful angle for Co on ZrN, so the least change is supported only for a change of metal. On TiN and TiC, Ag, Cu, Co and Sn came out 0.5 to 1.2 J/m² too high. Pairs that reacted in the laboratory or were disputed were left out, though some are allowed here, such as Co on TiC. The angle was not scored, and the height is unchecked. Those six are all on the rock salt structure. Two that were found later, Cu on Mo₂C and Ag on Ti₂SnC, were missed by 0.1 and 0.2 J/m². The second was calculated to wet fully, so its value is just twice silver's surface energy. The other structures are unchecked, as are films of Sb, Bi and compounds.", "properties": {"work of adhesion": {"bar": "missed, with an error in a change of 1.30 J/m² where at most 0.45 was allowed, on 4 independent changes where 8 were needed", "least_change_taken_as_resolved": "1.5 J/m²"}}}, "known_limit": "The work to part is the strained film's, while the metal's surface energy is the unstrained one. The contact angle, the cap on the work of adhesion and any interface energy therefore mix the two, and may be biased where the strain changes the film's area by over 5%, as it does in this cell. The size of that bias wasn't calculated.", "caution": "Some of these results are doubtful; see the notes after them.", "work_of_adhesion_J_per_m2": 0.26, "work_to_part_J_per_m2": 1.02, "work_to_part_before_sides_relax_J_per_m2": 1.14, "work_to_part_by_PET_MAD_J_per_m2": 0.75, "given_back_as_sides_relax_J_per_m2": {"film": 0.08, "ceramic": 0.03}, "contact_angle_degrees": 0, "metal_surface_energy_J_per_m2": 0.13, "ceramic_surface_energy_mean_of_both_faces_J_per_m2": 2.94, "first_layer_above_highest_ceramic_atom_angstrom": 2.15, "first_layer_to_nearest_ceramic_atom": {"K–N": {"least_angstrom": 2.69, "mean_angstrom": 3.04, "film_atoms": 6, "film_atoms_near_the_least": 4, "near_means_within_angstrom": 0.35}, "K–Ta": {"least_angstrom": 3.46, "mean_angstrom": 3.56, "film_atoms": 6, "film_atoms_near_the_least": 6, "near_means_within_angstrom": 0.35}}, "in_the_top_angstrom_of_a_cell_of_the_bare_face": "2 N and 2 Ta", "area_angstrom2": 111.1, "film_principal_strains": [-0.0212, -0.0485], "angle_as_laid_between_film_shortest_in_plane_bond_and_face_shortest_repeat_degrees": 54.0, "k_mesh": [5, 1, 1], "crystals": ["TaN is indexed in P-62m, with a = 5.189 Å, c = 2.904 Å, as DFT relaxed it. It started from the Crystallography Open Database's entry 2106407, which PET-MAD relaxed first."], "structure_relaxed_by_PET_MAD": {"cell_angstrom": [[-2.264, 4.669, 0.0], [-19.258, -9.338, 0.0], [0.0, 0.0, 33.904]], "elements": ["N", "N", "N", "N", "Ta", "Ta", "Ta", "Ta", "Ta", "Ta", "Ta", "Ta", "N", "N", "N", "N", "Ta", "Ta", "Ta", "Ta", "N", "N", "N", "N", "N", "N", "N", "N", "Ta", "Ta", "Ta", "Ta", "Ta", "Ta", "Ta", "Ta", "N", "N", "N", "N", "Ta", "Ta", "Ta", "Ta", "N", "N", "N", "N", "N", "N", "N", "N", "Ta", "Ta", "Ta", "Ta", "Ta", "Ta", "Ta", "Ta", "N", "N", "N", "N", "Ta", "Ta", "Ta", "Ta", "N", "N", "N", "N", "N", "N", "N", "N", "Ta", "Ta", "Ta", "Ta", "Ta", "Ta", "Ta", "Ta", "N", "N", "N", "N", "Ta", "Ta", "Ta", "Ta", "N", "N", "N", "N", "K", "K", "K", "K", "K", "K", "K", "K", "K", "K", "K", "K", "K", "K", "K", "K", "K", "K", "K", "K", "K", "K", "K", "K"], "positions_angstrom": [[-15.72, -2.95, 5.5], [-19.403, -7.619, 5.5], [-6.091, 1.719, 5.5], [-9.774, -2.95, 5.5], [-11.659, -2.812, 6.058], [-17.605, -2.812, 6.058], [-2.03, 1.857, 6.058], [-7.976, 1.857, 6.058], [-14.816, -1.421, 6.386], [-18.498, -6.09, 6.386], [-5.187, 3.248, 6.386], [-8.869, -1.421, 6.386], [-13.296, -4.224, 6.328], [-19.243, -4.224, 6.328], [-3.667, 0.445, 6.328], [-9.614, 0.445, 6.328], [-15.36, -4.6, 6.712], [-21.306, -4.6, 6.712], [-5.731, 0.069, 6.712], [-11.678, 0.069, 6.712], [-12.992, -1.648, 7.314], [-16.674, -6.317, 7.314], [-3.363, 3.021, 7.314], [-7.045, -1.648, 7.314], [-11.078, -3.621, 7.854], [-17.025, -3.621, 7.854], [-1.449, 1.048, 7.854], [-7.396, 1.048, 7.854], [-13.176, -3.505, 8.384], [-16.858, -8.174, 8.384], [-3.547, 1.164, 8.384], [-7.23, -3.505, 8.384], [-13.881, -6.717, 8.793], [-19.828, -6.717, 8.793], [-4.252, -2.048, 8.793], [-10.199, -2.048, 8.793], [-14.778, -4.896, 8.791], [-20.724, -4.896, 8.791], [-5.149, -0.227, 8.791], [-11.096, -0.227, 8.791], [-13.171, -0.623, 9.193], [-16.853, -5.292, 9.193], [-3.542, 4.046, 9.193], [-7.224, -0.623, 9.193], [-14.37, -2.334, 9.752], [-18.052, -7.003, 9.752], [-4.741, 2.336, 9.752], [-8.424, -2.334, 9.752], [-12.502, -4.305, 10.29], [-18.451, -4.306, 10.29], [-2.872, 0.361, 10.291], [-8.822, 0.362, 10.29], [-14.59, -4.188, 10.848], [-20.536, -4.191, 10.85], [-4.956, 0.475, 10.848], [-10.906, 0.478, 10.85], [-11.645, -2.752, 11.274], [-15.327, -7.42, 11.269], [-2.014, 1.912, 11.278], [-5.695, -2.756, 11.272], [-12.502, -0.918, 11.258], [-16.189, -5.585, 11.255], [-2.871, 3.747, 11.26], [-6.558, -0.921, 11.253], [-12.322, -5.974, 11.659], [-18.273, -5.977, 11.66], [-2.688, -1.312, 11.662], [-8.643, -1.309, 11.659], [-15.792, -3.005, 12.183], [-19.475, -7.679, 12.194], [-6.157, 1.652, 12.182], [-9.848, -3.009, 12.192], [-13.905, -4.943, 12.742], [-19.848, -4.947, 12.746], [-4.271, -0.29, 12.745], [-10.219, -0.281, 12.752], [-12.386, -0.253, 13.309], [-16.079, -4.921, 13.298], [-2.752, 4.415, 13.307], [-6.444, -0.263, 13.293], [-12.956, -3.383, 13.708], [-18.886, -3.38, 13.697], [-3.312, 1.263, 13.713], [-9.254, 1.286, 13.699], [-13.957, -1.642, 13.773], [-17.635, -6.318, 13.765], [-4.317, 3.006, 13.765], [-8.003, -1.653, 13.76], [-16.076, -2.01, 13.978], [-19.758, -6.686, 13.992], [-6.445, 2.633, 13.976], [-10.119, -2.028, 13.992], [-11.189, -3.602, 14.601], [-17.125, -3.588, 14.607], [-1.542, 1.059, 14.634], [-7.499, 1.062, 14.628], [-10.119, 0.239, 17.014], [-8.448, 4.362, 16.74], [-16.019, -4.61, 16.82], [-13.831, -0.674, 16.571], [-23.306, -5.67, 16.504], [-20.372, -3.63, 16.964], [-11.786, 1.651, 20.795], [-7.443, 0.963, 20.905], [-18.013, -1.933, 20.88], [-13.726, -2.603, 20.738], [-24.613, -4.577, 20.602], [-20.13, -5.748, 20.83], [-10.317, -0.788, 24.655], [-8.24, 3.103, 24.655], [-16.737, -3.901, 24.655], [-14.659, -0.01, 24.655], [-23.156, -7.014, 24.655], [-21.078, -3.123, 24.655], [-11.449, 1.546, 28.404], [-7.108, 0.768, 28.404], [-17.869, -1.566, 28.404], [-13.527, -2.345, 28.404], [-24.288, -4.679, 28.404], [-19.946, -5.457, 28.404]]}, "structure_relaxed_by_DFT": {"cell_angstrom": [[-2.264, 4.669, 0.0], [-19.258, -9.338, 0.0], [0.0, 0.0, 33.904]], "elements": ["N", "N", "N", "N", "Ta", "Ta", "Ta", "Ta", "Ta", "Ta", "Ta", "Ta", "N", "N", "N", "N", "Ta", "Ta", "Ta", "Ta", "N", "N", "N", "N", "N", "N", "N", "N", "Ta", "Ta", "Ta", "Ta", "Ta", "Ta", "Ta", "Ta", "N", "N", "N", "N", "Ta", "Ta", "Ta", "Ta", "N", "N", "N", "N", "N", "N", "N", "N", "Ta", "Ta", "Ta", "Ta", "Ta", "Ta", "Ta", "Ta", "N", "N", "N", "N", "Ta", "Ta", "Ta", "Ta", "N", "N", "N", "N", "N", "N", "N", "N", "Ta", "Ta", "Ta", "Ta", "Ta", "Ta", "Ta", "Ta", "N", "N", "N", "N", "Ta", "Ta", "Ta", "Ta", "N", "N", "N", "N", "K", "K", "K", "K", "K", "K", "K", "K", "K", "K", "K", "K", "K", "K", "K", "K", "K", "K", "K", "K", "K", "K", "K", "K"], "positions_angstrom": [[-15.72, -2.95, 5.5], [-19.403, -7.619, 5.5], [-6.091, 1.719, 5.5], [-9.774, -2.95, 5.5], [-11.659, -2.812, 6.058], [-17.605, -2.812, 6.058], [-2.03, 1.857, 6.058], [-7.976, 1.857, 6.058], [-14.816, -1.421, 6.386], [-18.498, -6.09, 6.386], [-5.187, 3.248, 6.386], [-8.869, -1.421, 6.386], [-13.296, -4.224, 6.328], [-19.243, -4.224, 6.328], [-3.667, 0.445, 6.328], [-9.614, 0.445, 6.328], [-15.36, -4.6, 6.712], [-21.306, -4.6, 6.712], [-5.731, 0.069, 6.712], [-11.678, 0.069, 6.712], [-12.992, -1.648, 7.314], [-16.674, -6.317, 7.314], [-3.363, 3.021, 7.314], [-7.045, -1.648, 7.314], [-11.078, -3.621, 7.854], [-17.025, -3.621, 7.854], [-1.449, 1.048, 7.854], [-7.396, 1.048, 7.854], [-13.176, -3.505, 8.384], [-16.858, -8.174, 8.384], [-3.547, 1.164, 8.384], [-7.23, -3.505, 8.384], [-13.881, -6.717, 8.793], [-19.828, -6.717, 8.793], [-4.252, -2.048, 8.793], [-10.199, -2.048, 8.793], [-14.778, -4.896, 8.791], [-20.724, -4.896, 8.791], [-5.149, -0.227, 8.791], [-11.096, -0.227, 8.791], [-13.171, -0.623, 9.193], [-16.853, -5.292, 9.193], [-3.542, 4.046, 9.193], [-7.224, -0.623, 9.193], [-14.37, -2.334, 9.752], [-18.052, -7.003, 9.752], [-4.741, 2.336, 9.752], [-8.424, -2.334, 9.752], [-12.505, -4.313, 10.28], [-18.454, -4.315, 10.277], [-2.876, 0.355, 10.28], [-8.825, 0.354, 10.276], [-14.59, -4.193, 10.831], [-20.539, -4.197, 10.832], [-4.96, 0.474, 10.831], [-10.91, 0.47, 10.832], [-11.621, -2.747, 11.238], [-15.304, -7.414, 11.23], [-1.99, 1.92, 11.238], [-5.674, -2.748, 11.231], [-12.507, -0.917, 11.231], [-16.191, -5.584, 11.224], [-2.878, 3.75, 11.23], [-6.561, -0.917, 11.223], [-12.322, -5.98, 11.654], [-18.273, -5.983, 11.65], [-2.693, -1.315, 11.655], [-8.645, -1.315, 11.648], [-15.789, -3.025, 12.171], [-19.471, -7.696, 12.178], [-6.159, 1.639, 12.171], [-9.844, -3.028, 12.179], [-13.907, -4.964, 12.707], [-19.851, -4.973, 12.704], [-4.276, -0.301, 12.708], [-10.22, -0.31, 12.707], [-12.363, -0.254, 13.296], [-16.06, -4.925, 13.278], [-2.734, 4.414, 13.294], [-6.429, -0.261, 13.274], [-12.96, -3.398, 13.657], [-18.905, -3.397, 13.637], [-3.322, 1.26, 13.66], [-9.275, 1.268, 13.635], [-13.947, -1.65, 13.716], [-17.628, -6.323, 13.706], [-4.313, 3.006, 13.71], [-7.994, -1.656, 13.696], [-16.119, -2.031, 13.975], [-19.789, -6.703, 13.989], [-6.494, 2.63, 13.977], [-10.142, -2.046, 13.999], [-11.189, -3.641, 14.571], [-17.144, -3.632, 14.56], [-1.548, 1.025, 14.596], [-7.517, 1.028, 14.576], [-10.368, 0.581, 17.037], [-8.627, 4.404, 16.735], [-16.15, -4.726, 16.807], [-13.776, -0.818, 16.526], [-23.284, -5.736, 16.481], [-20.492, -3.558, 16.909], [-11.785, 1.708, 20.867], [-7.395, 0.864, 20.892], [-17.978, -1.821, 20.87], [-13.717, -2.497, 20.697], [-24.565, -4.693, 20.658], [-20.074, -5.702, 20.772], [-10.343, -0.787, 24.678], [-8.266, 3.104, 24.678], [-16.763, -3.9, 24.678], [-14.685, -0.009, 24.678], [-23.182, -7.012, 24.678], [-21.104, -3.122, 24.678], [-11.475, 1.548, 28.427], [-7.134, 0.769, 28.427], [-17.895, -1.565, 28.427], [-13.553, -2.343, 28.427], [-24.314, -4.678, 28.427], [-19.972, -5.456, 28.427]]}, "work_of_adhesion_is_capped": "The calculated work to part is larger than the metal's own work of cohesion, so the work of adhesion is the latter. The work to part is the interface's, and a margin of under about 0.1 J/m² doesn't settle which would break first.", "notes_on_the_results": {"warnings": ["The first layer's atoms have moved sideways against one another by 1.1 Å in rms, so that layer has turned or rearranged under the rest of the film, and the results are for that structure. In PET-MAD this placing takes 0.75 J/m² to part, against a median of 0.74 for all 16."]}, "run_times": ["search of a film's placings with PET-MAD (120 atoms): 76 s on 16 vCPUs (AMD EPYC).", "r²SCAN+rVV10 relaxation of a slab, 5 runs (24 to 120 atoms): 38 to 425 s each on 16 vCPUs (AMD EPYC, Intel Xeon)."]}